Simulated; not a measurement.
{"formula": "Mg3AuAl3Ge2", "space_group": "P-62m", "property": "relaxed structure and formation energy", "method": {"name": "r²SCAN", "program": "our DFT code", "known_error": "On alloys and other crystals with few anions or none in our tests, it missed measured formation enthalpies by 0.05 eV per atom and volumes by 1.5% on average. Its competing phases and elements may have used one too. Put on one zero, their energies agreed within 0.13 meV per atom in nine of ten, but about one magnetic run in fifty ended in another state."}, "notes": ["A learned potential took the relaxation's first steps, and DFT finished it. No distortion of lower symmetry was looked for, except any that an order of spins or orbitals brings, so the crystal may be unstable against one.", "The values with spin–orbit coupling rest on a further run, with no atom moved. All the others leave it out. In our tests on six compounds, our DFT code and VASP differed by 0.01 eV per atom on average in the coupling's effect on the formation energy.", "The hull is built from a list of measured and predicted phases of these elements, in the same method. Most of those were relaxed by a learned potential and then loosely by DFT, which in a few left the potential's cell as it was.", "In our tests the cohesive energies of 22 transition metals missed by 0.4 eV per atom on average, and a compound carries its elements' errors in proportion.", "The states at the Fermi level are averaged over about 0.1 eV.", "The formation energy is relative to hcp Mg, fcc Au, fcc Al and diamond Ge.", "Our list of phases has no other structure of this formula, so none was compared."], "structure": {"cell": {"a": 6.725, "c": 4.113}, "sites": [["Mg", "3f", 0.4085, 0, 0], ["Au", "1a", 0, 0, 0], ["Al", "3g", 0.7531, 0, 0.5], ["Ge", "2d", "1/3", "2/3", 0.5]], "relaxed_in": "r²SCAN", "before_relaxation": {"source": "a calculated one from the Alexandria database", "space_group": "P-62m", "cell": {"a": 6.802, "c": 4.126}, "sites": [["Mg", "3f", 0.4086, 0, 0], ["Au", "1a", 0, 0, 0], ["Al", "3g", 0.7521, 0, 0.5], ["Ge", "2d", "1/3", "2/3", 0.5]]}}, "values": {"formation_energy_eV_per_atom": -0.309, "energy_above_hull_meV_per_atom": 32, "cohesive_energy_eV_per_atom": 3.32, "band_gap_eV": 0.0, "states_at_fermi_level_per_eV_per_atom": 0.21, "unenhanced_sommerfeld_coefficient_mJ_per_K2_per_mol_of_atoms": 0.48, "density_g_per_cm3": 5.11, "volume_Å3_per_atom": 17.9, "magnetic_order": "none", "formation_energy_with_spin_orbit_eV_per_atom": -0.323, "band_gap_with_spin_orbit_eV": 0.0, "states_at_fermi_level_with_spin_orbit_per_eV_per_atom": 0.2, "dimensions_of_bonding": 3, "is_polar": false, "nearest_neighbours_Å": {"Al–Ge": 2.58, "Au–Al": 2.64, "Mg–Au": 2.75}, "neighbours": {"Mg": "1 Au at 2.75 Å, 4 Ge at 2.89 Å, 6 Al (2 at 3.10 and 4 at 3.16 Å) and 4 Mg at 3.53 Å", "Au": "6 Al at 2.64 Å and 3 Mg at 2.75 Å", "Al": "2 Ge at 2.58 Å, 2 Au at 2.64 Å, 2 Al at 2.88 Å and 6 Mg (2 at 3.10 and 4 at 3.16 Å)", "Ge": "3 Al at 2.58 Å and 6 Mg at 2.89 Å"}, "shortest_distances_of_other_pairs_Å": {"Ge–Ge": 3.88}, "lowest_mixture_of_other_formulas": [{"formula": "Mg2Ge", "space_group": "Fm-3m", "share_of_atoms": 0.444, "formation_energy_eV_per_atom": -0.351, "structure_is_from": "the Materials Project"}, {"formula": "AuAl2", "space_group": "Fm-3m", "share_of_atoms": 0.333, "formation_energy_eV_per_atom": -0.483, "structure_is_from": "the Materials Project"}, {"formula": "MgAl2Ge2", "space_group": "P-3m1", "share_of_atoms": 0.185, "formation_energy_eV_per_atom": -0.13, "structure_is_from": "the Materials Project"}, {"formula": "Al", "share_of_atoms": 0.037}], "energy_above_that_mixture_meV_per_atom": 32}, "notes_on_the_results": {"notes": ["No moments survive from a start with parallel spins.", "Its electrons could fill whole bands, but these overlap the next by at least 1.07 eV."]}, "run_times": {"relaxation_and_ground_state": ["The learned potential PET-MAD, first guess at the structure, which DFT may not use (9 atoms): 11 s on 4 vCPUs (AMD EPYC).", "Our DFT code, r²SCAN single point, 4 runs (9 atoms): from 9 s (243 k-points, light settings) to 19 s (768 k-points) on 4 vCPUs (AMD EPYC), summing to 61 s.", "Our DFT code, r²SCAN relaxation (9 atoms, 324 k-points, 4 steps): 21 s on 4 vCPUs (AMD EPYC).", "Our DFT code, r²SCAN relaxation (9 atoms, 768 k-points, 3 steps): 16 s on 16 vCPUs (AMD EPYC).", "Our DFT code, r²SCAN single point with band energies (9 atoms, 360 k-points, bands at 134 k-points): 14 s on 16 vCPUs (AMD EPYC).", "Our DFT code, r²SCAN single point with density of states (9 atoms, 175 k-points, 1,400-point k-mesh for the density of states): 17 s on 4 vCPUs (AMD EPYC).", "Our DFT code, r²SCAN+SOC single point with density of states (9 atoms, 175 k-points, 1,400-point k-mesh for the density of states): 22 s on 16 vCPUs (AMD EPYC).", "Together these used 21 vCPU-minutes."]}}